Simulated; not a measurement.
{"formula": "Bi2SeS2", "space_group": "R-3m", "property": "one free layer's structure and bands, and the energy to peel it off the crystal", "method": {"name": "r²SCAN+rVV10, with HSE06 for the gap that is marked so", "program": "dft", "known_error": "In our tests its exfoliation energies lay within the wide scatter of measurements for three crystals and 35% under the one measurement for a fourth, the gaps of 11 monolayers were on average a fifth narrower than tunnelling spectra give on a substrate (which itself narrows them), and the ionisation energies of three dichalcogenides were within 0.15 eV of the usual values on a substrate, so that with the narrow gaps their affinities came out 0.4 to 0.6 eV too large, while wide-gap BN's ionisation energy was 1.5 eV too small. Those tests were all without HSE06."}, "notes": ["Here k is in the reciprocal vectors of the layer's cell.", "The layer's other figures leave out spin–orbit coupling.", "The shortest contact between the crystal's layers is S–S.", "The layer was relaxed with about 14 Å of vacuum between its images, keeping its symmetry, and wasn't tested for distortions or unstable vibrations. Its cell is converged to about 0.3% by its stress, with any steps made between relaxations in fixed cells.", "The space group and the ground state are the bulk crystal's, as are the sizes of the errors in the later notes, though their warnings about the method hold for the layer too.", "The remaining notes are on the crystal's structure and ground state.", "The ground state's two gaps alone don't show whether spin–orbit coupling has inverted the bands.", "Without spin–orbit coupling, the gap in r²SCAN+rVV10 of a compound of Pb, Bi or Po can be far wider than the real one, as it is in PbTe and Bi₂Te₃.", "With spin–orbit coupling a gap in r²SCAN+rVV10 is usually too narrow, unless the bands are inverted, so it needn't be nearer the real one than the gap without."], "caution": "Some of these results are doubtful; see the notes after them.", "values": {"exfoliation_energy_meV_per_Å2": 17.1, "exfoliation_energy_meV_per_atom": 49, "layer_band_gap_eV": 1.43, "layer_gap_is_direct": false, "layer_least_direct_gap_eV": 1.86, "layer_valence_top_at": "a point near k = (0.2, 0.07)", "layer_conduction_bottom_at": "Γ", "layer_band_gap_hse06_eV": 1.71, "layer_band_gap_with_spin_orbit_eV": 0.79, "layer_ionisation_energy_eV": 6.63, "layer_electron_affinity_eV": 5.2, "layer_magnetic_order": "none", "layer_thickness_between_outermost_nuclei_Å": 6.78, "layer_strain_when_freed_percent": -0.4, "layer_spacing_in_the_crystal_Å": 9.48, "shortest_contact_between_layers_Å": 3.6}, "structure": {"free_layer": {"layer_group_in_its_standard_setting": "p-3m1", "cell": {"a": 4.051, "b": 4.051, "gamma": 120.0}, "columns": ["element", "x", "y", "height_Å"], "atoms": [["Bi", 0.6667, 0.3333, -1.979], ["Bi", 0.3333, 0.6667, 1.979], ["Se", 0.0, 0.0, 0.0], ["S", 0.3333, 0.6667, -3.392], ["S", 0.6667, 0.3333, 3.392]], "relaxed_in": "r²SCAN+rVV10"}, "bulk_crystal": {"cell": {"a": 4.065, "c": 28.453}, "sites": [["Bi", "6c", 0, 0, 0.4027], ["Se", "3a", 0, 0, 0], ["S", "6c", 0, 0, 0.2147]], "relaxed_in": "r²SCAN+rVV10", "starting_structure": "a calculated one from the Alexandria database"}}, "ground_state": {"method": "r²SCAN+rVV10", "program": "dft", "energy_above_hull_meV_per_atom": 42, "magnetic_order": "none"}, "notes_on_the_results": {"notes": ["Where the edges lie is less sure than the gap, since other valleys may come close.", "In HSE06, by the DFT code, at the same positions and without spin–orbit coupling, the layer's gap is 1.71 eV, indirect by 0.41 eV. The crystal's gap in HSE06 is 1.35 eV.", "In the DFT code's r²SCAN+rVV10, the layer's gap is 0.79 eV with spin–orbit coupling and 1.43 eV without."]}, "run_times": {"this_property": ["r²SCAN+rVV10 single point, 8 runs (5 atoms): from 5 s to 11 s (both of those: 108 k-points) on 4 vCPUs (AMD EPYC), summing to 61 s.", "r²SCAN+rVV10 relaxation in a fixed cell, 3 runs (5 atoms, 36 k-points, cell with vacuum): from 24 s (3 steps) to 39 s (5 steps) on 4 vCPUs (AMD EPYC), summing to 92 s.", "r²SCAN+rVV10 single point with band energies, 4 runs (5 atoms, 36 k-points, cell with vacuum): from 8 s to 16 s (both of those: bands at 33 k-points) on 4 vCPUs (AMD EPYC), summing to 44 s.", "HSE06 single point with band energies, 2 runs (5 atoms): 49 s (98 k-points, bands at 1 k-point, cell with vacuum) and 58 s (121 k-points, bands at 5 k-points) on 16 vCPUs (AMD EPYC).", "r²SCAN+rVV10+SOC single point with band energies (5 atoms, 25 k-points, bands at 11 k-points, cell with vacuum): 35 s on 4 vCPUs (AMD EPYC).", "r²SCAN+rVV10+SOC single point with band energies (5 atoms, 25 k-points, with a search for the band edges over many further k-points, cell with vacuum): 33 s on 16 vCPUs (AMD EPYC).", "Together these used 53 vCPU-minutes."]}}